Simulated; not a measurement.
{"step": "C2H5* → C2H4* + H*", "face": "Ru(10-11)", "about": "Part of a network of reactions for the thermal atomic layer deposition of Ru on itself. The slab was cut from the crystal at rev-vdW-DF2's lattice (a = 2.711, c = 4.276 Å), and is 6.5 Å thick, with its lowest 50% of atoms held. In rev-vdW-DF2 its surface energy is 10% above that of the lowest face that was tried, (0001). In rev-vdW-DF2's tests of this slab with Cl, CO and an adatom, a finer k-mesh than the energies' moved an energy of adsorption by up to 0.02 eV (1.0%), a wider cell (where the site was the same) by 0.008 eV (0.4%), and more held layers by 0.09 eV (4.8%), where the percentages are of those energies' mean size.", "method": "Plane-wave PAW DFT in our DFT code. rev-vdW-DF2 made the structures and vibrations, from starts that learned potentials proposed, and r²SCAN+rVV10, optB88-vdW and RPBE are single points on those structures. optB88-vdW is close kin to rev-vdW-DF2, so their agreement shows little, and RPBE has no dispersion, so it binds large fragments too weakly. A star marks what is adsorbed. Each fragment is alone in its cell on a clean face, where a film that grows is crowded and rough. Energies are electronic, with no zero-point energy unless they say so. The slab is Ru56, with its lowest 28 atoms held, in a cell of 0.93 nm² by 22.5 Å, with a dipole correction. Its k-mesh is 2×2 shifted for structures and 3×3 for energies, which are extrapolated from a Gaussian smearing of 0.2 eV. Each energy had a search for lower electronic states. rev-vdW-DF2's also tested for a magnet, and the other methods have spin only where it found one. Wavenumbers are with the slab held still, so by the reduced mass the stretch of a bond to one of its atoms is too low, by up to about half where that atom is much the lighter. Reactants and products are each at their lowest found, and apart, from runs that aren't among those timed here. Atoms count as bonded within 1.22 times the sum of their covalent radii plus 0.1 Å, and hollows of different stacking aren't told apart.", "search": "The learned potential PET-MAD began 18 scans and 40 guesses with the bonds half made, and refined the lowest, which it also tried at 24 other places. Another learned potential climbed from 32 copies of the lowest tops. DFT tried 4 of the lowest paths, and a lower one may exist. Moves between sites and conformers are taken to be faster than the step. One calculator jumped between all these structures, which is the likely cause of any warning on its trajectory's energy.", "known_errors": ["Against 15 barriers of small molecules on Ru, Rh, Ir and NiAl, derived from measurements (three are those of functionals that match molecular beams, one of them RPBE), the mean absolute error was 0.41 eV (46% of the mean size) in rev-vdW-DF2, 0.50 (55%) in r²SCAN+rVV10, 0.35 (39%) in optB88-vdW and 0.16 (18%) in RPBE. On average rev-vdW-DF2 put the 7 from the gas 0.56 eV (77%) too low, the 5 splittings on the surface 0.29 eV (31%) too low and the 3 recombinations 0.28 eV (22%) too high. In rev-vdW-DF2, 29 differences between them of over 0.2 eV (0.87 on average) were 58% off, and 86% had the right sign. So rev-vdW-DF2 missed our pass mark (0.2 eV and 25%, with differences under 50% off and 85% right in sign). RPBE met it. Trends between faces are barely tested. No measured case had a halogen, a precursor or a large ligand, or was on Mo or a silicide.", "A random 162 steps were searched again on PET-MAD alone, about three times as hard and from another seed. In rev-vdW-DF2 its top was over 0.1 eV lower (about 14% of a typical barrier) in 24, and that much higher in 11. Only 10 of the lower ones were converged saddles that lead to the products, and those were at most 0.5 eV lower.", "As a test of the program alone, VASP made r²SCAN+rVV10 single points on the same structures for 1099 steps of smaller fragments without spin. Its barriers differed from our DFT code's by a mean 0.004 eV (0.6% of their mean size), and by at most 0.03."], "outcome": "The top is a saddle that was converged on DFT's forces, with a negative curvature along its mode. DFT relaxations from its two sides gave the structures before and after it. Those could stop at 0.05 eV/Å, so either may be a shelf and no true minimum.", "top_above_the_reactants_eV": {"rev-vdW-DF2": 0.23, "r²SCAN+rVV10": 0.21, "optB88-vdW": 0.31, "RPBE": 0.36, "range": "0.15 eV, 54% of their mean size (0.10 eV without RPBE)"}, "reaction_energy_eV": {"rev-vdW-DF2": -0.48, "r²SCAN+rVV10": -0.56, "optB88-vdW": -0.41, "RPBE": -0.31, "range": "0.25 eV, 57% of their mean size (0.15 eV without RPBE)", "signs": "agree"}, "rates": {"about": "By transition-state theory, at kT/h over the highest in free energy of the top and the two sides, with no tunnelling, diffusion or count of equivalent paths. Where two fragments meet, a constant is per site, and is to be multiplied by both coverages. The adsorbate's atoms vibrate harmonically on a rigid slab, with imaginary modes and those under 50 cm⁻¹ raised to that, which understates the entropy of what is loosely bound.", "°C": [200, 300, 400], "forward": {"rev-vdW-DF2_zero_point_change_to_the_top_eV": -0.14, "rev-vdW-DF2_prefactor_over_the_top_at_300_°C_per_s": "3.5e+12", "log10_rate_constant_per_s": {"rev-vdW-DF2": [11.5, 11.7, 11.9], "r²SCAN+rVV10": [11.7, 11.9, 12.0], "optB88-vdW": [10.6, 11.0, 11.3], "RPBE": [10.1, 10.6, 10.9], "range": [1.6, 1.3, 1.1], "range_without_RPBE": [1.1, 0.9, 0.7]}}, "backward": {"rev-vdW-DF2_zero_point_change_to_the_top_eV": -0.01, "rev-vdW-DF2_prefactor_over_the_top_at_300_°C_per_s": "1.5e+13", "log10_rate_constant_per_s": {"rev-vdW-DF2": [5.6, 6.9, 7.9], "r²SCAN+rVV10": [4.9, 6.4, 7.4], "optB88-vdW": [5.4, 6.8, 7.8], "RPBE": [6.1, 7.4, 8.3], "range": [1.2, 1.0, 0.9], "range_without_RPBE": [0.7, 0.5, 0.5]}}}, "in_rev-vdW-DF2": {"apart": {"C2H5*": "C to 3 Ru; H to 1 Ru (×2)", "C2H4*": "C to 2 Ru (×2)", "H*": "H to 3 Ru"}, "along_the_path": {"before": {"eV_against_the_top_on_the_structures_mesh": -0.22, "parting_C4–H7_Å": 1.16, "bonded": "C to 3 Ru; H to 1 Ru (×2); C to 1 Ru"}, "top": {"eV_against_the_top_on_the_structures_mesh": 0.0, "parting_C4–H7_Å": 1.52, "bonded": "C to 3 Ru; C to 1 Ru; H to 1 Ru"}, "after": {"eV_against_the_top_on_the_structures_mesh": -0.52, "parting_C4–H7_Å": 2.82, "bonded": "C to 3 Ru; C to 1 Ru; H to 1 Ru"}}, "at_the_top": {"bonds_to_the_slab_Å": {"C1–Ru(s)": [2.22, 2.32, 2.34], "C4–Ru(s)": [2.21], "H7–Ru(s)": [1.7]}, "own_bonds_Å": {"C1–H2": 1.14, "C1–H3": 1.14, "C1–C4": 1.48, "C4–H5": 1.09, "C4–H6": 1.09}, "bader_charge_e": -0.28, "bader_charges_e": {"C1": -0.3, "H2": 0.02, "H3": 0.03, "C4": -0.09, "H5": 0.05, "H6": 0.06, "H7": -0.05}, "work_function_eV": {"clean": 5.2, "with_it": 4.47}, "d_band_centre_of_the_bonded_atoms_when_clean_eV": -1.38, "largest_move_of_a_slab_atom_Å": 0.12, "wavenumbers_cm-1": "904i 109 165 253 328 349 473 635 853 980 1019 1071 1101 1176 1244 1404 1753 2526 2571 2998 3076", "structure_Å": "C1 0.00 0.00 1.64; H2 0.46 0.99 1.97; H3 -1.12 0.08 1.82; C4 0.61 -1.18 2.29; H5 -0.09 -1.84 2.81; H6 1.52 -0.98 2.86; H7 1.14 -2.34 1.46; Ru(s) -1.39 0.02 -0.24; Ru(s) 0.86 1.43 0.02; Ru(s) 0.88 -1.35 0.10"}}, "run_times": ["a search for a fragment's poses with the learned potential PET-MAD (63 atoms): 235 s on 16 vCPUs (Intel Xeon).", "a search for a step's saddles with the learned potential PET-MAD (63 atoms): 509 s on 16 vCPUs (Intel Xeon).", "rev-vdW-DF2 search for a saddle and its ends in our DFT code, with the learned potential PET-MAD choosing the steps, 2 runs (63 atoms): 254 to 854 s each on 16 vCPUs (AMD EPYC, Intel Xeon).", "rev-vdW-DF2 relaxation of a slab in our DFT code (56 atoms): 27 s on 16 vCPUs (AMD EPYC).", "rev-vdW-DF2 single point on a slab in our DFT code, with a search for lower electronic states, 3 runs (56 to 63 atoms): 19 to 298 s each on 16 vCPUs (AMD EPYC).", "r²SCAN+rVV10 single point on a slab in our DFT code, with a search for lower electronic states, 2 runs (56 to 63 atoms): 114 to 134 s each on 16 vCPUs (AMD EPYC).", "optB88-vdW single point on a slab in our DFT code, with a search for lower electronic states, 2 runs (56 to 63 atoms): 45 to 52 s each on 16 vCPUs (AMD EPYC, Intel Xeon).", "RPBE single point on a slab in our DFT code, with a search for lower electronic states, 2 runs (56 to 63 atoms): 65 to 127 s each on 16 vCPUs (Intel Xeon).", "searches for saddles and their ends with a learned potential, and not DFT (63 atoms): 15 s on one shared H100.", "rev-vdW-DF2 force constants of an adsorbate by finite differences in our DFT code, 2 runs (63 atoms): 209 to 367 s each on 16 vCPUs (AMD EPYC)."]}